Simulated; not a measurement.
{"formula": "BiAsO4", "space_group": "P2_1/c", "property": "point defect", "of": {"defect": "N on O's site", "site": ["O", "4e", 0.3599, 0.6018, 0.0267]}, "method": {"name": "HSE06 supercell at one k-point, with the atoms held where r²SCAN left them after a search in PBEsol, and corrected for its size", "program": "VASP 6.6.1, with our DFT code for the band gap and the permittivities, and pydefect 0.10.1 for the correction"}, "notes": ["Each charge's spin was chosen at a k-point that splits degenerate levels, and in PBEsol unless another came close there, so a higher one may be the true one. Only the nearest neighbours are listed, so longer bonds may be left out.", "In such a compound of Bi, HSE06's gap may be too wide as well as too narrow, and the levels' depths err with it.", "The remaining notes are on the crystal's structure and ground state.", "With spin–orbit coupling a gap in r²SCAN is usually too narrow, so it needn't be nearer the real one than the gap without."], "caution": "Some of these results are doubtful; see the notes after them.", "structure": {"cell": {"a": 6.744, "b": 7.206, "c": 8.301, "beta": 126.66}, "sites": [["Bi", "4e", 0.1971, 0.1323, 0.2824], ["As", "4e", 0.3137, 0.6636, 0.202], ["O", "4e", 0.1347, 0.6433, 0.6124], ["O", "4e", 0.1629, 0.5035, 0.2372], ["O", "4e", 0.3599, 0.6018, 0.0267], ["O", "4e", 0.3878, 0.2076, 0.1084]], "relaxed_in": "r²SCAN", "starting_structure": "a measured one from the Crystallography Open Database"}, "values": {"host_band_gap_eV": 4.82, "stable_charges": [1, 0, -1], "transition_levels": [{"charges": "+1/0", "above_valence_band_eV": 0.92, "below_conduction_band_eV": 3.9}, {"charges": "0/-1", "above_valence_band_eV": 1.48, "below_conduction_band_eV": 3.34}]}, "ground_state": {"method": "r²SCAN", "program": "our DFT code", "energy_above_hull_meV_per_atom": 0, "magnetic_order": "none"}, "notes_on_the_results": {"notes": ["Charges from +1 to −1 were calculated, in a supercell of 72 atoms whose images lie 9.9 Å apart. There, at one mean-value k-point, away from Γ, VASP relaxed 13 defect structures with PBEsol, and then, with r²SCAN, the best at each charge that the defect held. A relaxation stops, often at its first step in the second functional, once it is predicted to gain under 4 meV more in the first or 8 meV in the second, and that gain is counted. One that runs out of steps may have up to 50 meV left. The size correction (after Kumagai and Oba) uses a static permittivity of 23 to 73 by axis. Of three sites it is on the one that is lowest at a charge of −1, by 0.06 and 0.16 eV in PBEsol. Its other charges were started only there, and on another site its levels may differ. Of the four sites that O has, only three were calculated.", "VASP then ran HSE06 on three of the defect's structures and on the perfect cell, with the atoms held. Those are the states that were stable in r²SCAN or might become so, and the hybrid hasn't tested any other charge. The valence-band top is the perfect cell's highest level, moved by r²SCAN's step from its k-point to the true top, and the gap of 4.8 eV is HSE06's by our DFT code. These values leave out spin–orbit coupling, which narrows the ground state's gap by 0.48 eV.", "As the Fermi level rises through the gap, the defect's charge goes from +1 to 0, then −1. (+1/0) lies 0.92 eV above the valence-band top and 3.90 eV below the conduction-band bottom. (0/−1) lies 1.48 eV above the valence-band top and 3.34 eV below the conduction-band bottom.", "Counting from the valence-band top, the study from r²SCAN's energies, in the same gap, has (+1/0) at 1.01 eV; (0/−1) at 1.58 eV.", "At a charge of −1, it has 1 As at 1.74 Å and 2 Bi at 2.23 to 2.27 Å, where O had 1 As at 1.72 Å and 2 Bi at 2.35 to 2.41 Å. At a charge of 0, with one unpaired electron and 76% of the atoms' spin on one N, it has 1 As at 1.81 Å and 2 Bi at 2.35 to 2.38 Å, where O had 1 As at 1.72 Å and 2 Bi at 2.35 to 2.41 Å. At a charge of +1, with two unpaired electrons and 75% of the atoms' spin on one N, it has 1 As at 1.84 Å and 1 Bi at 2.51 Å, where O had 1 As at 1.72 Å and 1 Bi at 2.35 Å.", "Another form of this crystal is 1 meV per atom lower, so this one may be unstable to a distortion that this supercell can't hold.", "The remaining notes are on the crystal's structure and ground state.", "Without spin–orbit coupling, a wide gap in r²SCAN of an oxide of Bi is typically within about 10% of the measured edge of absorption."], "on_the_method": {"known_error": "Only two deep acceptors' levels were checked, which were 0.06 and 0.13 eV deeper than measured."}}, "run_times": {"this_property": ["Our DFT code, r²SCAN single point (24 atoms, 36 k-points): 14 s on 4 vCPUs (AMD EPYC).", "Our DFT code, HSE06 single point with band energies (24 atoms, 20 k-points, bands at 5 k-points): 2.2 min on 16 vCPUs (AMD EPYC).", "Our DFT code, r²SCAN single point with band energies (24 atoms, 60 k-points, bands at 4 k-points): 23 s on 4 vCPUs (AMD EPYC).", "Our DFT code, r²SCAN DFPT Γ-point phonons, permittivity and Born charges with their ground state (24 atoms, 36 k-points, further k-points of its own for the field's response): 76 s on 16 vCPUs (AMD EPYC).", "pydefect, finite-size charge corrections, 14 runs: 2 to 3 s each on 4 vCPUs, summing to 34 s.", "Its runs, timed or not, include those on the perfect crystal, and the semilocal search for the defect's structures."]}}